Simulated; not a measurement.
{"formula": "Ca4YTe5", "space_group": "I4/mmm", "property": "Bader charges", "method": {"name": "r²SCAN+rVV10, with Bader's analysis of the density", "program": "our DFT code", "known_error": "In our tests on over 100 crystals, our DFT code's and VASP's mean charges of an element differed by 0.01 e in the median, and by about 0.3 e at most, in perchlorates, where our DFT code's match a calculation with all the electrons."}, "notes": ["Sites are numbered by element in the order of the structure's list, and are given only where an element's atoms differ by 0.05 e or more.", "A Bader charge is not an oxidation state: in a salt it's usually smaller, and in an alloy it also counts how the atoms share the space.", "Our own script averages the atoms' charges, and gives any maximum of the density on a bond between two like atoms of a non-metal or metalloid to those atoms.", "Electrons between the atoms, as in an electride, count as an atom's unless the density has a maximum there.", "The values leave out spin–orbit coupling."], "structure": {"cell": {"a": 4.44, "c": 31.534}, "sites": [["Ca", "4e", 0, 0, 0.1996], ["Ca", "4e", 0, 0, 0.4004], ["Y", "2a", 0, 0, 0], ["Te", "2b", 0, 0, 0.5], ["Te", "4e", 0, 0, 0.0983], ["Te", "4e", 0, 0, 0.3004]], "relaxed_in": "r²SCAN+rVV10", "starting_structure": "a calculated one from the Alexandria database"}, "values": {"mean_charges_e": {"Ca": 1.45, "Y": 1.71, "Te": -1.51}, "charges_of_unlike_sites_e": {"Te1": -1.56, "Te2": -1.5, "Te3": -1.49}, "mean_basin_volumes_Å3": {"Ca": 14.6, "Y": 17.8, "Te": 46.9}}, "ground_state": {"method": "r²SCAN+rVV10", "program": "our DFT code", "energy_above_hull_meV_per_atom": 15, "magnetic_order": "none"}, "run_times": {"this_property": ["Our DFT code, r²SCAN+rVV10 single point with Bader charges (10 atoms, 288 k-points): 40 s on 4 vCPUs (AMD EPYC)."]}}